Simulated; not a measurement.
{"formula": "LiCrAsO", "space_group": "Pmma", "property": "band gap", "method": {"name": "HSE06, without phonons or spin–orbit coupling", "program": "dft", "known_error": "In our tests HSE06 left no gap in two magnets that are measured to have one of about 1 eV or more."}, "notes": ["The calculation keeps the crystal's symmetry, so it could miss a gap that needs orbitals or charges to order, or atoms to pair.", "The remaining notes are on the crystal's structure and ground state.", "r²SCAN can give a metal moments that are too large, or that the real one lacks, and can choose the wrong order."], "caution": "The crystal's structure or ground state is in some doubt; see the notes after the results.", "values": {"band_gap_eV": 0.0}, "structure": {"cell": {"a": 5.524, "b": 3.239, "c": 6.329}, "sites": [["Li", "2e", 0.25, 0, 0.3531], ["Cr", "2b", 0, 0.5, 0], ["As", "2e", 0.25, 0, 0.7812], ["O", "2f", 0.25, 0.5, 0.2106]], "relaxed_in": "r²SCAN", "starting_structure": "a calculated one from the Open Quantum Materials Database"}, "ground_state": {"method": "r²SCAN", "program": "dft", "energy_above_hull_meV_per_atom": 220, "band_gap_eV": 0.0, "magnetic_order": "ferromagnetic", "kind_of_order_is_decided_in_this_method": false}, "notes_on_the_results": {"notes": ["The valence and conduction bands overlap, by at least 0.42 eV.", "It isn't counted as a half-metal in HSE06: the majority spin has a gap of 0.39 eV, but the Fermi level lies at or beyond its upper edge.", "The remaining notes are on the crystal's structure and ground state.", "The magnetic order is undecided, since the lowest states are too close to rank with confidence.", "The ground state's bands, in r²SCAN, touch or overlap only slightly, and that functional can close a real gap."]}, "run_times": {"this_property": ["HSE06 single point with band energies (8 atoms, 180 k-points, bands at 9 k-points, spin-polarised): 30 s on 16 vCPUs (AMD EPYC).", "PBEsol+U single point, 2 runs (8 atoms, 45 k-points, spin-polarised): 5 s each on 4 vCPUs.", "PBEsol+U search for the lowest filling of the orbitals (8 atoms, 45 k-points, spin-polarised, light settings): 23 s on 4 vCPUs (AMD EPYC).", "HSE06 single point (8 atoms, 180 k-points, spin-polarised): 43 s on 16 vCPUs (AMD EPYC).", "Together these used 22 vCPU-minutes."]}}